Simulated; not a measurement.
{"formula": "Hf2Ga3", "space_group": "Fdd2", "property": "surface energy and work function", "of": {"face": "(0 1 0)", "terminations": ["Ga, with Hf at 0.71 Å beneath it as cut", "Hf, with Ga at 0.86 Å beneath it as cut"]}, "method": {"name": "r²SCAN on a slab", "program": "dft", "known_error": "In our r²SCAN tests, work functions were 0.2 eV too low on average and up to 0.7 (37 faces of 16 crystals), and five elements' mean surface energies within 21% of measurement; compounds' are untested."}, "notes": ["The surface stress is rough: in our test on one face of a metal, it went from 0.8 to 1.9 N/m with the mesh and the thickness.", "The cut breaks 27.4 Hf–Ga (2.78 to 3.14 Å), 7.8 Ga–Ga (2.58 to 2.67 Å) and 7.8 Hf–Hf (3.33 Å) bonds per nm², for the two new faces together.", "The slab's two sides differ, so its energy and stress are their means, and any pair of numbers is in the order of the terminations.", "The slab is bare and stoichiometric. A learned potential (PET-OMat) chose its cut and starting positions, from which r²SCAN relaxed it, with its middle held. A reconstruction may have been missed, and no other thickness was tried.", "The values leave out spin–orbit coupling."], "values": {"mean_surface_energy_J_per_m2": 1.95, "work_function_eV": [4.48, 3.3], "mean_tensile_surface_stress_averaged_over_directions_N_per_m": 1.8, "outer_atoms_move_out_from_slab_middle_A": [{"Ga": 0.02}, {"Hf": -0.34}]}, "structure": {"cell": {"a": 9.363, "b": 13.62, "c": 5.449}, "sites": [["Hf", "16b", 0.0689, 0.1977, 0], ["Ga", "8a", 0, 0, 0.1327], ["Ga", "16b", 0.0699, 0.1155, 0.5102]], "relaxed_in": "r²SCAN", "starting_structure": "a measured one from the Crystallography Open Database", "slab": {"atoms": 20, "thickness_A": 13.6, "surface_cell": {"a": 5.42, "b": 5.42, "gamma": 119.6}}}, "ground_state": {"method": "r²SCAN", "program": "dft", "energy_above_hull_meV_per_atom": 0, "magnetic_order": "none"}, "notes_on_the_results": {"notes": ["Another cut of this face gives 1.91 J/m²."]}, "run_times": {"this_property": ["The learned potential PET-OMat, first guess at the structure, which DFT may not use (10 atoms): 14 s on 4 vCPUs (AMD EPYC).", "The learned potential PET-OMat, screening and relaxations of candidate slabs, 4 runs (at most 112 atoms): from 35 s (1 face) to 3.5 min (12 faces) on 16 vCPUs (AMD EPYC), summing to 6.1 min.", "r²SCAN relaxation in a fixed cell, 5 runs (cell with vacuum): from 67 s (30 atoms, 35 k-points, 5 steps) to 1.9 min (40 atoms, 28 k-points, 6 steps) on 16 vCPUs (AMD EPYC), summing to 7.3 min.", "r²SCAN single point, 9 runs: from 22 s (10 atoms, 10×10×10 k-mesh) to 1.8 min (30 atoms, 80 k-points, cell with vacuum) on 16 vCPUs (AMD EPYC), summing to 11 min.", "Together these used 6.6 vCPU-hours.", "These runs were for 5 cuts of its faces together."]}}